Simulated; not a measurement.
{"formula": "Sc2SbTe", "space_group": "R-3m", "property": "Bader charges", "method": {"name": "r²SCAN+rVV10, with Bader's analysis of the density", "program": "our DFT code", "known_error": "In our tests on over 100 crystals, our DFT code's and VASP's mean charges of an element differed by 0.01 e in the median, and by about 0.3 e at most, in perchlorates, where our DFT code's match a calculation with all the electrons."}, "notes": ["A Bader charge is not an oxidation state: in a salt it's usually smaller, and in an alloy it also counts how the atoms share the space.", "Our own script averages the atoms' charges, and gives any maximum of the density on a bond between two like atoms of a non-metal or metalloid to those atoms.", "Electrons between the atoms, as in an electride, count as an atom's unless the density has a maximum there.", "The values leave out spin–orbit coupling."], "caution": "The crystal's structure or ground state is in some doubt; see the notes after the results.", "structure": {"cell": {"a": 4.142, "c": 20.368}, "sites": [["Sc", "6c", 0, 0, 0.2542], ["Sb", "3a", 0, 0, 0], ["Te", "3b", 0, 0, 0.5]], "relaxed_in": "r²SCAN+rVV10", "starting_structure": "a calculated one from the Alexandria database"}, "values": {"mean_charges_e": {"Sc": 1.56, "Sb": -1.72, "Te": -1.4}, "mean_basin_volumes_Å3": {"Sc": 12.3, "Sb": 37.9, "Te": 38.3}}, "ground_state": {"method": "r²SCAN+rVV10", "program": "our DFT code", "energy_above_hull_meV_per_atom": 34, "magnetic_order": "none"}, "notes_on_the_results": {"notes": ["The remaining notes are on the crystal's structure and ground state.", "The crystal lies 34 meV per atom above another structure of this formula, one built by analogy with a form of Sc₂CTe, in space group P6_3/mmc."]}, "run_times": {"this_property": ["Our DFT code, r²SCAN+rVV10 single point with Bader charges (4 atoms, 2,048 k-points): 21 s on 4 vCPUs (AMD EPYC)."]}}